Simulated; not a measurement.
{"formula": "Tl2AgMnBr5", "space_group": "Cmc2_1", "property": "electric field gradients and quadrupole couplings", "method": {"name": "r²SCAN+U+rVV10 (U = 1.7 eV on Mn)", "program": "dft", "known_error": "In our tests on 74 crystals, none a known magnet or with a U, 83 quadrupole couplings lay typically 10% from the measured ones, but small ones can be far off, and in four salts with nearly degenerate d orbitals Fe's Mössbauer splittings were mostly 1.6 to 3 times too large."}, "notes": ["The gradients are for atoms at rest. Vzz is the tensor's principal value of largest size. A coupling is the size of eQVzz/h, for the isotope's tabulated quadrupole moment Q (Stone, IAEA, INDC(NDS)-0833, 2021). A site's number counts its element's sites in the structure's order.", "Spin–orbit coupling is left out, which can move the gradients at and beside Tl. In our tests it moved some heavy elements' by next to nothing, and Bi's in Bi₂Se₃ by over half.", "We haven't compared a gradient at Tl1 and Tl2 with measurement, so the known error doesn't cover it.", "The gradients are those of the magnetic state, whose order, uneven filling of the orbitals or slight distortion can give a site a gradient or an asymmetry that the structure's symmetry forbids. Where it makes a site's atoms differ, the largest is given. An NQR line leaves out the hyperfine field of that order, which would split it.", "The remaining notes are on the crystal's structure and ground state.", "In our tests on five chlorides and bromides, the gap in r²SCAN with a U was up to 1.5 eV too narrow.", "With spin–orbit coupling a gap in r²SCAN+U+rVV10 is usually too narrow, so it needn't be nearer the real one than the gap without.", "r²SCAN+U+rVV10 can choose the wrong magnetic order, or give one to a crystal that really has none."], "caution": "Some of these results are doubtful; see the notes after them.", "values": {"sites": {"Tl1": {"Vzz_1e21_V_per_m2": -10.9, "asymmetry": 0.78}, "Tl2": {"Vzz_1e21_V_per_m2": -5.34, "asymmetry": 0.92}, "Ag": {"Vzz_1e21_V_per_m2": 8.69, "asymmetry": 0.73}, "Mn": {"Vzz_1e21_V_per_m2": 1.19, "asymmetry": 0.26, "isotope": "55Mn", "quadrupole_coupling_size_MHz": 9.51, "highest_NQR_line_MHz": 2.81}, "Br1": {"Vzz_1e21_V_per_m2": 8.93, "asymmetry": 0.87, "Vzz_axis": "at 62° to its shortest bond (to Ag)", "isotope": "79Br", "quadrupole_coupling_size_MHz": 66.6, "highest_NQR_line_MHz": 37.3}, "Br2": {"Vzz_1e21_V_per_m2": -12.8, "asymmetry": 0.55, "Vzz_axis": "along b", "isotope": "79Br", "quadrupole_coupling_size_MHz": 95.5, "highest_NQR_line_MHz": 50.1}, "Br3": {"Vzz_1e21_V_per_m2": -12.2, "asymmetry": 0.69, "Vzz_axis": "at 89° to its shortest bond (to Mn)", "isotope": "79Br", "quadrupole_coupling_size_MHz": 91.0, "highest_NQR_line_MHz": 49.0}, "Br4": {"Vzz_1e21_V_per_m2": 13.9, "asymmetry": 0.6, "Vzz_axis": "along b (along its bonds to Ag and Mn)", "isotope": "79Br", "quadrupole_coupling_size_MHz": 103, "highest_NQR_line_MHz": 54.7}, "Br5": {"Vzz_1e21_V_per_m2": 10.9, "asymmetry": 0.33, "Vzz_axis": "at 21° to its shortest bond (to Ag)", "isotope": "79Br", "quadrupole_coupling_size_MHz": 81.3, "highest_NQR_line_MHz": 41.4}}}, "structure": {"cell": {"a": 4.102, "b": 18.445, "c": 13.859}, "sites": [["Tl", "4a", 0, 0.1102, 0], ["Tl", "4a", 0, 0.1377, 0.3812], ["Ag", "4a", 0, 0.4905, 0.2338], ["Mn", "4a", 0, 0.2043, 0.6761], ["Br", "4a", 0, 0.0612, 0.6341], ["Br", "4a", 0, 0.2846, 0.0445], ["Br", "4a", 0, 0.3107, 0.3057], ["Br", "4a", 0, 0.3515, 0.6878], ["Br", "4a", 0, 0.492, 0.9188]], "relaxed_in": "r²SCAN+U+rVV10 (U = 1.7 eV on Mn)", "starting_structure": "a calculated one from the Alexandria database"}, "ground_state": {"method": "r²SCAN+U+rVV10", "program": "dft", "energy_above_hull_meV_per_atom": 32, "magnetic_order": "antiferromagnetic"}, "notes_on_the_results": {"notes": ["By Löwdin's projections, Br2's p orbital along the axis of Vzz holds 1.86 electrons, and the two across it 1.82 each on average; Br3's p orbital along the axis of Vzz holds 1.88 electrons, and the two across it 1.83 each on average; Br4's p orbital along the axis of Vzz holds 1.81 electrons, and the two across it 1.83 each on average. These counts move charge from anions to cations, so they compare only between sites with like neighbours, and to about 0.03 electron. In our tests an imbalance of under 0.2 electron followed the gradient poorly.", "Where the asymmetry is near 1, Vzz's sign and axis say little.", "The remaining notes are on the crystal's structure and ground state.", "The crystal's relaxation moved far from the starting structure.", "The ground state's band edges weren't searched for again with spin–orbit coupling, so its gap with that may be too wide."]}, "run_times": {"this_property": ["r²SCAN+U+rVV10 single point with electric field gradients (36 atoms, 40 k-points, spin-polarised): 3.1 min on 16 vCPUs (Intel Xeon).", "r²SCAN+U+rVV10 single point (36 atoms, 40 k-points, spin-polarised): 3.7 min on 16 vCPUs (Intel Xeon).", "Together these used 1.8 vCPU-hours."]}}